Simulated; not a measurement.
{"formula": "CaCd4O5", "space_group": "I4/m", "property": "Bader charges", "method": {"name": "r²SCAN, with Bader's analysis of the density", "program": "our DFT code", "known_error": "In our tests on over 100 crystals, our DFT code's and VASP's mean charges of an element differed by 0.01 e in the median, and by about 0.3 e at most, in perchlorates, where our DFT code's match a calculation with all the electrons."}, "notes": ["A Bader charge is not an oxidation state: in a salt it's usually smaller, and in an alloy it also counts how the atoms share the space.", "Our own script averages the atoms' charges, and gives any maximum of the density on a bond between two like atoms of a non-metal or metalloid to those atoms.", "The remaining notes are on the crystal's structure and ground state.", "The gap of an oxide of Zn, Cd, In or tetravalent Sn in r²SCAN is often half the real one."], "structure": {"cell": {"a": 7.451, "c": 4.736}, "sites": [["Ca", "2a", 0, 0, 0], ["Cd", "8h", 0.1993, 0.4015, 0], ["O", "2b", 0, 0, 0.5], ["O", "8h", 0.1021, 0.6986, 0]], "relaxed_in": "r²SCAN", "starting_structure": "a calculated one, made by putting other elements into a structure from the Materials Project or the Crystallography Open Database and relaxing it with the learned potential PET-OMat"}, "values": {"mean_charges_e": {"Ca": 1.56, "Cd": 1.23, "O": -1.3}, "mean_basin_volumes_Å3": {"Ca": 11.1, "Cd": 14.1, "O": 12.8}}, "ground_state": {"method": "r²SCAN", "program": "our DFT code", "energy_above_hull_meV_per_atom": 0, "magnetic_order": "none"}, "run_times": {"this_property": ["Our DFT code, r²SCAN single point with Bader charges (10 atoms, 320 k-points): 17 s on 4 vCPUs (Intel Xeon)."]}}